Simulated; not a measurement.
{"formula": "C8H8S4", "space_group": "P2_1/c", "property": "band gap", "method": {"name": "HSE06, without phonons or spin–orbit coupling, but for the values that name the coupling", "program": "dft", "known_error": ""}, "structure": {"cell": {"a": 9.198, "b": 10.12, "c": 10.291, "beta": 101.59}, "sites": [["C", "4e", 0.0221, 0.1258, 0.3775], ["C", "4e", 0.0896, 0.6983, 0.085], ["C", "4e", 0.1555, 0.1873, 0.0258], ["C", "4e", 0.2289, 0.5305, 0.1987], ["C", "4e", 0.2343, 0.6451, 0.1282], ["C", "4e", 0.3544, 0.0559, 0.7611], ["C", "4e", 0.369, 0.7056, 0.0911], ["C", "4e", 0.3797, 0.6723, 0.9481], ["H", "4e", 0.2783, 0.7002, 0.8783], ["H", "4e", 0.335, 0.1591, 0.7311], ["H", "4e", 0.3631, 0.6869, 0.6019], ["H", "4e", 0.3733, 0.052, 0.8696], ["H", "4e", 0.3961, 0.5662, 0.9371], ["H", "4e", 0.4558, 0.024, 0.731], ["H", "4e", 0.4693, 0.6735, 0.1598], ["H", "4e", 0.4719, 0.7252, 0.9193], ["S", "4e", 0.0331, 0.6672, 0.4847], ["S", "4e", 0.0482, 0.0122, 0.7098], ["S", "4e", 0.2005, 0.1819, 0.4313], ["S", "4e", 0.2828, 0.0886, 0.1132]], "relaxed_in": "r²SCAN+rVV10", "starting_structure": "a measured one from the Crystallography Open Database"}, "values": {"band_gap_eV": 2.64, "gap_type": "direct", "valence_top_at": "Γ", "conduction_bottom_at": "Γ", "least_direct_gap_eV": 2.64, "band_gap_with_spin_orbit_eV": 2.64}, "ground_state": {"method": "r²SCAN+rVV10", "program": "dft", "energy_above_hull_meV_per_atom": 143, "band_gap_eV": 2.05, "magnetic_order": "none"}, "notes_on_the_results": {"notes": ["Spin–orbit coupling doesn't change the gap in r²SCAN on this structure, and so is taken not to change HSE06's.", "The remaining notes are on the crystal's structure and ground state.", "Its volume ends 8% smaller than in the measured structure from which it began. The calculation leaves out thermal and zero-point expansion."]}, "run_times": {"this_property": ["HSE06 single point with band energies (80 atoms, 8 k-points, bands at 4 k-points): 49 s on 32 vCPUs (Intel Xeon).", "r²SCAN single point, 2 runs (80 atoms): 9 s (12 k-points) and 19 s (40 k-points) on 16 vCPUs (Intel Xeon).", "r²SCAN single point with band energies, 2 runs (80 atoms, 12 k-points): 13 s (bands at 5 k-points) and 45 s (bands at 49 k-points) on 16 vCPUs (Intel Xeon).", "r²SCAN+SOC single point with band energies (80 atoms, 12 k-points, with a search for the band edges over many further k-points): 57 s on 16 vCPUs (Intel Xeon).", "Together these used 64 vCPU-minutes.", "Of these, the runs added for a study of the band edges with spin–orbit coupling (methods run: r²SCAN, r²SCAN+SOC) used 38 vCPU-minutes.", "A calculation may also rest on runs that weren't added for it."]}}